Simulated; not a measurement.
{"formula": "LaPd2Pt", "space_group": "P4/mmm", "property": "electric field gradients and quadrupole couplings", "method": {"name": "r²SCAN", "program": "our DFT code", "known_error": "These runs use's own PAW data, which differ from the ground state's."}, "notes": ["The gradients are for atoms at rest. Vzz is the tensor's principal value of largest size. A coupling is the size of eQVzz/h, for the isotope's tabulated quadrupole moment Q (Stone, IAEA, INDC(NDS)-0833, 2021).", "Spin–orbit coupling is left out, which can move the gradients at and beside Pt. In our tests it moved some heavy elements' by next to nothing, and Bi's in Bi₂Se₃ by over half.", "We haven't compared a gradient at Pt with measurement, so the known error doesn't cover it."], "caution": "Some of these results are doubtful; see the notes after them.", "values": {"sites": {"La": {"Vzz_1e21_V_per_m2": 3.17, "asymmetry": 0.0, "isotope": "139La", "quadrupole_coupling_size_MHz": 15.8, "highest_NQR_line_MHz": 3.38}, "Pd": {"Vzz_1e21_V_per_m2": -11.6, "asymmetry": 0.19, "isotope": "105Pd", "quadrupole_coupling_size_MHz": 185, "highest_NQR_line_MHz": 55.0}, "Pt": {"Vzz_1e21_V_per_m2": -24.6, "asymmetry": 0.0, "Vzz_axis": "along c"}}}, "structure": {"cell": {"a": 4.214, "c": 4.194}, "sites": [["La", "1a", 0, 0, 0], ["Pd", "2e", 0, 0.5, 0.5], ["Pt", "1c", 0.5, 0.5, 0]], "relaxed_in": "r²SCAN", "starting_structure": "a calculated one from the Alexandria database"}, "ground_state": {"method": "r²SCAN", "program": "our DFT code", "energy_above_hull_meV_per_atom": 33, "magnetic_order": "none"}, "notes_on_the_results": {"notes": ["By Löwdin's projections in our DFT code, Pt's d orbitals hold 9.09 electrons, and dxy + dx²−y² − (dxz + dyz)/2 − dz² is −0.03, with z along the axis of Vzz. These counts move charge from anions to cations, so they compare only between sites with like neighbours, and to about 0.03 electron. A positive imbalance makes Vzz more positive, but uneven p orbitals, which aren't counted, often outweigh it.", "The gradient at Pd and Pt is what is left of large parts that cancel. In our repeats of gradients over 0.3 × 10²¹ V/m² that passed our other checks, our DFT code's and VASP's sizes differed by over a quarter at 3 of 36 sites of Pd.", "At La and Pd, a coarser mesh of k-points may change the gradient by up to a quarter, or by 0.04 × 10²¹ V/m² where it is small.", "The remaining notes are on the crystal's structure and ground state.", "Spin–orbit coupling takes the ground state's density of states at the Fermi level from 0.26 to 0.31 per eV per atom."]}, "run_times": {"this_property": ["Our DFT code, r²SCAN single point with electric field gradients (4 atoms, 12,996 k-points): 2.1 min on 4 vCPUs (Intel Xeon).", "Our DFT code, r²SCAN single point with electric field gradients on a coarser k-mesh as a check (4 atoms, 5,096 k-points): 69 s on 4 vCPUs (Intel Xeon).", "Our DFT code, r²SCAN single point (4 atoms, 2,662 k-points): 21 s on 4 vCPUs (AMD EPYC).", "Together these used 14 vCPU-minutes."]}}